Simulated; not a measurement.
{"formula": "Cs2PdI2Cl4", "space_group": "I4/mmm", "property": "electronic permittivity and Born charges", "method": {"name": "HSE06 perturbation theory, with the ions held, on the structure from r²SCAN+rVV10", "program": "dft", "known_error": "In our tests of HSE06 on 19 crystals without moments, the electronic permittivity was typically 2% from the measured one, and at worst 35% too low."}, "notes": ["The indices and the reflectance, at normal incidence, hold well below the gap and above the vibrations, and the polarisability is by Clausius and Mossotti's relation. A single permittivity is a mean over directions, and the single index and the reflectance follow from the mean electronic permittivity. The principal indices are listed lowest first, and the birefringence is their spread.", "Tensors have x along a and y in the plane of a and b, and a Born tensor is that of the atom at its site's listed position, with a row for each direction of the field.", "The structure's stability wasn't tested in HSE06.", "The values leave out spin–orbit coupling.", "The remaining notes are on the crystal's structure and ground state.", "With spin–orbit coupling a gap in r²SCAN+rVV10 is usually too narrow, so it needn't be nearer the real one than the gap without."], "caution": "Some of these results are doubtful; see the notes after them.", "structure": {"cell": {"a": 8.082, "c": 8.817}, "sites": [["Cs", "4d", 0, 0.5, 0.25], ["Pd", "2a", 0, 0, 0], ["I", "4e", 0, 0, 0.3391], ["Cl", "8h", 0.2026, 0.2026, 0]], "relaxed_in": "r²SCAN+rVV10", "starting_structure": "a measured one from the Crystallography Open Database"}, "values": {"electronic_permittivity": 5.93, "refractive_index": 2.43, "principal_refractive_indices": [1.907, 1.907, 3.241], "birefringence": 1.334, "reflectance_below_the_gap": 0.174, "electronic_polarisability_Å3_per_formula_unit": 42.7, "electronic_permittivity_tensor": [[3.64, 0, 0], [0, 3.64, 0], [0, 0, 10.5]], "born_charges_e": [{"site": "Cs", "mean": 1.4, "tensor": [[1.45, 0, 0], [0, 1.45, 0], [0, 0, 1.29]]}, {"site": "Pd", "mean": -0.21, "tensor": [[1.82, 0, 0], [0, 1.82, 0], [0, 0, -4.26]]}, {"site": "I", "mean": 0.77, "tensor": [[-0.27, 0, 0], [0, -0.27, 0], [0, 0, 2.85]]}, {"site": "Cl", "mean": -1.03, "tensor": [[-1.05, -0.53, 0], [-0.53, -1.05, 0], [0, 0, -1.01]]}]}, "ground_state": {"method": "r²SCAN+rVV10", "program": "dft", "energy_above_hull_meV_per_atom": 0, "magnetic_order": "none"}, "notes_on_the_results": {"notes": ["Where the gap without exact exchange is narrow or closed, as it is here, HSE06's electronic permittivity can be far off.", "The remaining notes are on the crystal's structure and ground state.", "In our tests on compounds of Rh, Ir, Pd, Pt or Au with oxygen or a halogen, so narrow a gap in r²SCAN+rVV10 was typically 45 to 65% narrower than HSE06's, which may itself be too wide."]}, "run_times": {"this_property": ["HSE06 single point (9 atoms, 3×3×3 k-mesh): 12 s on 16 vCPUs (AMD EPYC).", "HSE06 DFPT permittivity and Born charges with their ground state (9 atoms, 3×3×3 k-mesh, 10×10×10 k-mesh for the field's response in a reduced basis, 14×14×14 k-mesh for the sum of the electric susceptibility, 2×2×2 k-mesh for the exact exchange in that response): 12 min on 32 vCPUs (AMD EPYC).", "Together these used 6.3 vCPU-hours."]}}